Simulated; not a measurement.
{"formula": "CrZrTaO6", "space_group": "P4_2nm", "property": "orbital make-up of the electronic states", "method": {"name": "r²SCAN+U (U = 1 eV on Cr), with Löwdin's projections of the states", "program": "our DFT code", "known_error": "In our tests on eleven compounds of Cr to Ni, VASP's U, which acts on other orbitals than our DFT code's, gave the d states 1 to 9 points more of the valence edge, in one made the lowest empty state another band's, and moved the d states' centre up by up to 0.4 eV and the anion's p down by up to 0.6 in the five where those were compared, while another choice of orbitals often changes a share by 10 to 60% of itself."}, "notes": ["Our DFT code projects the states on free atoms' orbitals, made orthogonal by Löwdin's method, and our own script averages over energy, so counts and shares are approximate.", "A shell's centre is the mean energy of the middle 80% of its filled states, over all its element's atoms, and its marks are the means around their 10% and 90% points. Its count includes its share of the bonds, so a formally empty shell has one too.", "What a shell has below the lowest energy that is counted, as in the 2s bands of N, O and F, is left out, so its count can be short.", "Energies are from the valence-band top, and states are counted down to −12 eV. A shell may have gaps between its marks, so its centre is a mean and needn't be a level. Weight in a distant band can pull a mark far out, and the centre too.", "The U lowers the filled states of the shell that it acts on and raises the empty ones, so these figures depend on its size.", "The shares of the highest filled and the lowest empty state are means over any states that are degenerate with them. Those within 0.3 eV can differ, since a flatter band nearby can outweigh that state.", "The rest of the states lies in shells that aren't named, such as most elements' outer s, or in no orbital, as between the atoms. Most metals' empty p shells aren't projected on, so their neighbours' counts and shares take in part of that weight.", "These states are calculated without spin–orbit coupling, which would split Ta 5d.", "The remaining notes are on the crystal's structure and ground state.", "In our tests on oxides, the gap in r²SCAN with a U missed measured ones by 0.5 eV on average, and was about as often too wide as too narrow.", "r²SCAN+U can choose the wrong magnetic order, or give one to a crystal that really has none."], "values": {"filled_shells": {"Cr 3d": {"electrons_per_atom": 4.0, "centre_eV": -2.05, "lower_mark_eV": -4.9, "upper_mark_eV": -0.2}, "Zr 4d": {"electrons_per_atom": 1.7, "centre_eV": -3.99, "lower_mark_eV": -5.6, "upper_mark_eV": -1.8}, "Ta 5d": {"electrons_per_atom": 2.3, "centre_eV": -4.46, "lower_mark_eV": -5.6, "upper_mark_eV": -2.2}, "O 2p": {"electrons_per_atom": 4.9, "centre_eV": -3.1, "lower_mark_eV": -5.2, "upper_mark_eV": -1.2}}, "shares_within_0.3_eV_of_the_valence_band_top_percent": {"Cr 3d": 53, "O 2p": 41, "Zr 4d": 2, "Ta 5d": 2, "the rest": 2}, "shares_within_0.3_eV_of_the_conduction_band_bottom_percent": {"Cr 3d": 41, "Ta 5d": 28, "Zr 4d": 15, "O 2p": 9, "the rest": 7}, "shares_of_the_highest_filled_state_percent": {"Cr 3d": 50, "O 2p": 45, "Zr 4d": 1, "Ta 5d": 1, "the rest": 2}, "shares_of_the_lowest_empty_state_percent": {"Cr 3d": 43, "Ta 5d": 31, "Zr 4d": 16, "O 2p": 4, "the rest": 6}}, "structure": {"cell": {"a": 4.723, "c": 9.304}, "sites": [["Cr", "2a", 0, 0, 0], ["Zr", "2a", 0, 0, 0.3306], ["Ta", "2a", 0, 0, 0.6658], ["O", "4c", 0.1876, 0.1876, 0.833], ["O", "4c", 0.1988, 0.1988, 0.5095], ["O", "4c", 0.2008, 0.2008, 0.161]], "relaxed_in": "r²SCAN+U (U = 1 eV on Cr)", "starting_structure": "a calculated one from the Alexandria database"}, "ground_state": {"method": "r²SCAN+U", "program": "our DFT code", "energy_above_hull_meV_per_atom": 32, "magnetic_order": "antiferromagnetic"}, "run_times": {"this_property": ["Our DFT code, r²SCAN+U single point with density of states (36 atoms, 54 k-points, 432-point k-mesh for the density of states, spin-polarised): 5.9 min on 16 vCPUs (AMD EPYC)."]}}